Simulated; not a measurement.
{"formula": "Pd5CuAu6", "space_group": "Immm", "property": "relaxed structure and formation energy", "method": {"name": "r²SCAN", "program": "dft", "known_error": "On alloys and other crystals with few anions or none in our tests, it missed measured formation enthalpies by 0.05 eV per atom and volumes by 1.5% on average. Its competing phases and elements may have used any of our builds. Put on one zero, their energies agreed within 0.13 meV per atom in nine of ten, but about one magnetic run in fifty ended in another state."}, "notes": ["A learned potential took the relaxation's first steps, and DFT finished it. No distortion of lower symmetry was looked for, except any that an order of spins or orbitals brings, so the crystal may be unstable against one.", "The values with spin–orbit coupling rest on a further run, with no atom moved. All the others leave it out.", "The hull is built from a list of measured and predicted phases of these elements, in the same method. Most of those were relaxed by a learned potential and then loosely by DFT, which in a few left the potential's cell as it was.", "In our tests the cohesive energies of 22 transition metals missed by 0.4 eV per atom on average, and a compound carries its elements' errors in proportion.", "The states at the Fermi level are averaged over about 0.1 eV.", "A label such as Pd1 counts that element's sites, in the structure's order.", "The formation energy is relative to fcc Pd (ferromagnetic in r²SCAN, unlike the real metal; the moments lower that metal by about 10 meV per Pd atom), fcc Cu and fcc Au.", "Our list of phases has no other structure of this formula, so none was compared."], "values": {"formation_energy_eV_per_atom": -0.101, "energy_above_hull_meV_per_atom": 17, "cohesive_energy_eV_per_atom": 3.85, "band_gap_eV": 0.0, "states_at_fermi_level_per_eV_per_atom": 0.42, "unenhanced_sommerfeld_coefficient_mJ_per_K2_per_mol_of_atoms": 1.0, "density_g_per_cm3": 15.45, "volume_Å3_per_atom": 15.92, "magnetic_order": "none", "formation_energy_with_spin_orbit_eV_per_atom": -0.111, "band_gap_with_spin_orbit_eV": 0.0, "states_at_fermi_level_with_spin_orbit_per_eV_per_atom": 0.44, "dimensions_of_bonding": 3, "is_polar": false, "nearest_neighbours_Å": {"Pd–Au": 2.76, "Cu–Au": 2.78}, "neighbours": {"Pd1": "8 Au (4 at 2.81 and 4 at 2.83 Å) and 4 Pd at 2.86 Å [cuboctahedron]", "Pd2": "8 Au (2 at 2.76, 4 at 2.79 and 2 at 2.85 Å), 2 Cu at 2.85 Å and 2 Pd at 2.88 Å [cuboctahedron]", "Pd3": "8 Au (2 at 2.81, 4 at 2.82 and 2 at 2.83 Å) and 4 Pd (2 at 2.86 and 2 at 2.88 Å) [cuboctahedron]", "Cu": "8 Au at 2.78 Å and 4 Pd at 2.85 Å [cuboctahedron]", "Au1": "6 Pd (2 at 2.76 and 4 at 2.83 Å), 2 Cu at 2.78 Å and 4 Au at 2.85 Å [cuboctahedron]", "Au2": "1 Cu at 2.78 Å, 7 Pd at 2.79 to 2.85 Å and 4 Au (2 at 2.85 and 2 at 2.89 Å) [cuboctahedron]"}, "lowest_mixture_of_other_formulas": [{"formula": "PdAu", "space_group": "I4_1/amd", "share_of_atoms": 0.361, "formation_energy_eV_per_atom": -0.111, "structure_is_from": "our own calculations"}, {"formula": "Pd3Cu2Au3", "space_group": "Immm", "share_of_atoms": 0.333, "formation_energy_eV_per_atom": -0.138, "structure_is_from": "OQMD"}, {"formula": "Pd4Au7", "space_group": "P-1", "share_of_atoms": 0.306, "formation_energy_eV_per_atom": -0.107, "structure_is_by_analogy": true}], "energy_above_that_mixture_meV_per_atom": 17}, "structure": {"cell": {"a": 4.05, "b": 7.763, "c": 12.154}, "sites": [["Pd", "2a", 0, 0, 0], ["Pd", "4i", 0, 0, 0.3353], ["Pd", "4j", 0.5, 0, 0.1664], ["Cu", "2d", 0.5, 0, 0.5], ["Au", "4h", 0, 0.2449, 0.5], ["Au", "8l", 0, 0.2526, 0.1653]], "relaxed_in": "r²SCAN", "before_relaxation": {"source": "a calculated one from the Alexandria database", "space_group": "Immm", "cell": {"a": 4.071, "b": 8.024, "c": 12.122}, "sites": [["Pd", "2a", 0, 0, 0], ["Pd", "4i", 0, 0, 0.3358], ["Pd", "4j", 0.5, 0, 0.1661], ["Cu", "2d", 0.5, 0, 0.5], ["Au", "4h", 0, 0.2458, 0.5], ["Au", "8l", 0, 0.2524, 0.1656]]}}, "notes_on_the_results": {"notes": ["The relaxed crystal is itself among the listed phases, one from Alexandria.", "No lower state came from starting with parallel spins."]}, "run_times": {"relaxation_and_ground_state": ["The learned potential PET-MAD, first guess at the structure, which DFT may not use (12 atoms): 12 s on 4 vCPUs (AMD EPYC).", "r²SCAN single point, 4 runs (12 atoms): from 13 s (189 k-points, light settings) to 26 s (189 k-points, spin-polarised, light settings) on 4 vCPUs, summing to 78 s.", "r²SCAN single point (12 atoms, 540 k-points): 8 s on 16 vCPUs (AMD EPYC).", "r²SCAN relaxation, 2 runs (12 atoms): 9 s (189 k-points, 5 steps) and 35 s (540 k-points, 6 steps) on 16 vCPUs (AMD EPYC).", "r²SCAN single point with band energies (12 atoms, 288 k-points, bands at 193 k-points): 11 s on 16 vCPUs (AMD EPYC).", "r²SCAN single point with density of states (12 atoms, 128 k-points, 1,024-point k-mesh for the density of states): 15 s on 16 vCPUs (AMD EPYC).", "r²SCAN+SOC single point with density of states (12 atoms, 128 k-points, 1,024-point k-mesh for the density of states): 47 s on 16 vCPUs (AMD EPYC).", "Together these used 39 vCPU-minutes."]}}